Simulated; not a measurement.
{"formula": "HfO2", "space_group": "Pca2_1", "property": "a dopant's or impurity's charge states, levels and formation energy", "of": {"defect": "interstitial As"}, "series": ["Guests between the atoms in HfO2 (Pca2_1)", "As between the atoms in different crystals"], "results": {"r²SCAN": {"method": {"name": "r²SCAN supercell at one k-point, searched from several starting structures in PBEsol, corrected for its size, and set against HSE06's band edges, with the energies of the states that are stable or nearly so from a larger supercell of 192 atoms", "program": "VASP 6.6.1 for the supercells and the alignment of the band edges, and our DFT code for the host's permittivities, gap in HSE06 and competing phases, with our own scripts for the search, the relaxations and the size correction", "known_error": "As it's run here, against 10 measured levels of interstitials (all in Si or Ge), this method was 0.08 eV off on average, or 7% of the gap (18% at worst), where guessing mid-gap is 27% off. Any that it didn't find in the gap (2) count as at its edge. That passed our mark. The tests of the method as it's run here weren't blind: the calculation, and our rules for which values count, were refined after results on those cases had been seen, though nothing was fitted to them. Formation energies were checked only for 8 interstitial 3d metals in Si, and were 0.43 eV (16%) from measured ones on average, and mostly too low.", "formation_energies": "They are VASP's, all raised by 0.30 eV, which is our DFT code's difference from it on single points at a charge of +3, each with its own elements. That is because VASP's PAW files here are lighter. At a charge of +5 the shifted energy still lies about 0.18 eV above our DFT code's. The codes' difference can change with the guest's valence and bonds, so at another charge most of that shift may not apply."}, "values": {"host_band_gap_in_HSE06_eV": 6.08, "stable_charges": [5, 3, 1, -1, -3], "transition_levels": [{"charges": "+5/+3", "above_valence_band_eV": 1.76, "below_conduction_band_eV": 4.33}, {"charges": "+3/+1", "above_valence_band_eV": 3.1, "below_conduction_band_eV": 2.99}, {"charges": "+1/-1", "above_valence_band_eV": 3.62, "below_conduction_band_eV": 2.47}, {"charges": "-1/-3", "above_valence_band_eV": 3.92, "below_conduction_band_eV": 2.16}], "formation_energy_with_fermi_level_at_valence_band_top_eV": {"+5": -5.42, "+4": -3.04, "+3": -1.9, "+2": 1.8, "+1": 4.29, "0": 8.25, "-1": 11.53, "-2": 15.81, "-3": 19.38}, "formation_energy_with_fermi_level_in_mid_gap_eV": 7.22, "growth_for_these_energies": {"favours_the_defect": "most", "chemical_potentials_from_elements_at_0_K_eV": {"As": 0.0}, "in_equilibrium_with": ["elemental As"]}, "capture_of_a_carrier": {"charge_before": -1, "captures": "hole", "zero_phonon_line_eV": 3.28, "relaxation_energy_eV": 1.35, "mean_phonon_energy_meV": null, "huang_rhys_factor": null, "classical_barrier_to_nonradiative_capture_eV": null, "emission_peak_if_radiative_eV": 1.93, "emission_width_at_300_K_eV": null}}, "bader_charges": {"method": "Bader's partition of r²SCAN's density in our DFT code, on VASP's structures and spins, in units of e. They are usually much smaller than formal charges.", "by_the_cell's_charge": {"+5": {"guest": 2.88, "nearest_neighbours": [{"element": "O", "count": 6, "mean_charge": -1.32, "in_the_perfect_crystal": -1.37}]}, "+3": {"guest": 1.88, "nearest_neighbours": [{"element": "O", "count": 3, "mean_charge": -1.31, "in_the_perfect_crystal": -1.37}]}, "+1": {"guest": 0.74, "nearest_neighbours": [{"element": "O", "count": 3, "mean_charge": -1.31, "in_the_perfect_crystal": -1.37}]}, "−1": {"guest": -0.33, "nearest_neighbours": [{"element": "O", "count": 1, "mean_charge": -1.24, "in_the_perfect_crystal": -1.36}]}, "−3": {"guest": -1.24, "nearest_neighbours": [{"element": "Hf", "count": 5, "mean_charge": 2.56, "in_the_perfect_crystal": 2.74}, {"element": "O", "count": 7, "mean_charge": -1.35, "in_the_perfect_crystal": -1.37}]}}}, "second_code": {"method": "Our DFT code repeated the stable states in r²SCAN as single points on VASP's structures and spins, with its own PAW files and its own energies of the elements. It then searched each for a lower electronic state, with the spin free and the atoms held. The structures, the band edges, any change in a larger supercell and any hydrogen-like estimate are taken from the first calculation, so those aren't checked.", "levels_above_valence_band": {"(+5/+3)": {"VASP_eV": 1.76, "dft_eV": 1.85, "difference_as_percent_of_the_gap": 1.5}, "(+3/+1)": {"VASP_eV": 3.1, "dft_eV": 3.04, "difference_as_percent_of_the_gap": -1.0}, "(+1/−1)": {"VASP_eV": 3.62, "dft_eV": 3.62, "difference_as_percent_of_the_gap": 0.0}, "(−1/−3)": {"VASP_eV": 3.92, "dft_eV": 3.93, "difference_as_percent_of_the_gap": 0.1}}, "formation_energy_from_the_elements_in_mid_gap": {"VASP_eV": 6.92, "dft_eV": 7.22, "difference_as_percent": 4.4}, "search_by_charge": {"+5": "It found no state more than 0.05 eV lower.", "+3": "It found no state more than 0.05 eV lower.", "+1": "It found no state more than 0.05 eV lower.", "−1": "It found no state more than 0.05 eV lower.", "−3": "It found no state more than 0.05 eV lower."}}, "g0w0": {"method": "Our DFT code ran G₀W₀ from r²SCAN, without spin–orbit coupling, on the host's own cell, with a k-mesh of 3×3×3, and on the defect's closed shells, with the supercell's 96 sites and one k-point. A closed shell's quasiparticle gives the level with the atoms held, and our own code corrects that for the cell's size, taking its charge as a point. VASP's energy of the relaxation that follows is added where an electron leaves, and subtracted where one arrives. A level that takes several electrons at once is the mean of its steps. These levels weren't converged in the cell's size or checked against measurements, and a d or f level can depend strongly on the functional from which G₀W₀ starts.", "host's_gap_eV": 6.45, "levels": {"(+5/+3)": {"r²SCAN's_level_as_percent_of_HSE06's_gap": 29, "G₀W₀'s_level_above_its_valence_band_eV": 1.89, "as_percent_of_its_gap": 29, "steps": [{"from_charge": 5, "to_charge": 4, "G₀W₀'s_level_with_the_atoms_held_eV": 5.14, "r²SCAN's_relaxation_energy_eV": 2.3, "change_in_a_larger_supercell_eV": -0.09}, {"from_charge": 3, "to_charge": 4, "G₀W₀'s_level_with_the_atoms_held_eV": 0.25, "r²SCAN's_relaxation_energy_eV": 0.93, "change_in_a_larger_supercell_eV": -0.15}]}, "(+1/−1)": {"r²SCAN's_level_as_percent_of_HSE06's_gap": 59, "G₀W₀'s_level_above_its_valence_band_eV": 3.84, "as_percent_of_its_gap": 59, "steps": [{"from_charge": 1, "to_charge": 0, "G₀W₀'s_level_with_the_atoms_held_eV": 5.84, "r²SCAN's_relaxation_energy_eV": 1.46, "change_in_a_larger_supercell_eV": -0.07}, {"from_charge": -1, "to_charge": 0, "G₀W₀'s_level_with_the_atoms_held_eV": 2.15, "r²SCAN's_relaxation_energy_eV": 1.35, "change_in_a_larger_supercell_eV": -0.12}]}, "(−1/−3)": {"r²SCAN's_level_as_percent_of_HSE06's_gap": 65, "G₀W₀'s_level_above_its_valence_band_eV": 4.19, "as_percent_of_its_gap": 65, "steps": [{"from_charge": -1, "to_charge": -2, "G₀W₀'s_level_with_the_atoms_held_eV": 6.26, "r²SCAN's_relaxation_energy_eV": 1.54, "change_in_a_larger_supercell_eV": -0.06}, {"from_charge": -3, "to_charge": -2, "G₀W₀'s_level_with_the_atoms_held_eV": 2.81, "r²SCAN's_relaxation_energy_eV": 0.97, "change_in_a_larger_supercell_eV": -0.06}]}}}}, "HSE06": {"method": {"name": "HSE06 supercell at one k-point, with the atoms relaxed from where r²SCAN left them after a search in PBEsol, and corrected for its size, with r²SCAN's changes of energy in a larger supercell of 192 atoms", "program": "Our DFT code, after the semilocal runs in VASP 6.6.1, with our own scripts for the search, the relaxations and the size correction", "known_error": "As it's run here, against 9 measured levels of interstitials (all in Si or Ge), this method was 0.13 eV off on average, or 12% of the gap (28% at worst), where guessing mid-gap is 26% off. Any that it didn't find in the gap (2) count as at its edge. That missed our pass mark, since it lacked over a fifth of the levels. It gave no value for 1 more. The tests of the method as it's run here weren't blind: the calculation, and our rules for which values count, were refined after results on those cases had been seen, though nothing was fitted to them."}, "values": {"host_band_gap_eV": 6.09, "stable_charges": [5, 3, 1, -1, -3], "transition_levels": [{"charges": "+5/+3", "above_valence_band_eV": 1.95, "below_conduction_band_eV": 4.14}, {"charges": "+3/+1", "above_valence_band_eV": 3.16, "below_conduction_band_eV": 2.93}, {"charges": "+1/-1", "above_valence_band_eV": 3.73, "below_conduction_band_eV": 2.36}, {"charges": "-1/-3", "above_valence_band_eV": 4.04, "below_conduction_band_eV": 2.05}]}}, "DD-RSH-CAM": {"method": {"name": "DD-RSH-CAM supercell at one k-point, with the atoms relaxed from where r²SCAN left them after a search in PBEsol, and corrected for its size, with r²SCAN's changes of energy in a larger supercell of 192 atoms", "program": "Our DFT code, after the semilocal runs in VASP 6.6.1, with our own scripts for the search, the relaxations and the size correction", "known_error": "As it's run here, against 9 measured levels of interstitials (all in Si or Ge), this method was 0.23 eV off on average, or 20% of the gap (54% at worst), and mostly too high, where guessing mid-gap is 26% off. Any that it didn't find in the gap (2) count as at its edge. That missed our pass mark, since it lacked over a fifth of the levels. It gave no value for 1 more. The tests of the method as it's run here weren't blind: the calculation, and our rules for which values count, were refined after results on those cases had been seen, though nothing was fitted to them."}, "values": {"host_band_gap_eV": 7.12, "stable_charges": [5, 3, 1, -1, -3], "transition_levels": [{"charges": "+5/+3", "above_valence_band_eV": 2.73, "below_conduction_band_eV": 4.39}, {"charges": "+3/+1", "above_valence_band_eV": 3.96, "below_conduction_band_eV": 3.16}, {"charges": "+1/-1", "above_valence_band_eV": 4.42, "below_conduction_band_eV": 2.7}, {"charges": "-1/-3", "above_valence_band_eV": 4.73, "below_conduction_band_eV": 2.39}]}}}, "agreement": "The functionals r²SCAN, HSE06 and DD-RSH-CAM agree that this defect can turn positive (a donor level) or negative (an acceptor level), and that it is stable at a charge of +5, +3, +1, −1 and −3. A level counts here however deep it is, and needn't dope the crystal. Of the levels that can be compared, (+5/+3) differs most: r²SCAN, HSE06 and DD-RSH-CAM put it 29%, 32% and 38% of the way up their gaps, and differ by 9% of the gap. These results aren't independent: the hybrids start from r²SCAN's structures and spins, or from each other's, and try no other charge, and r²SCAN takes HSE06's band edges.", "formation_energy_from_the_elements_in_mid_gap": {"about": "The guest comes from its element at 0 K, and any atom that it replaces returns to its own, so no compound limits their chemical potentials. The Fermi level is in the middle of HSE06's gap, and each method has its own lowest charge there. The elements have r²SCAN's structures and magnetic orders in each method, but for weak moments and moves worth under 0.05 eV, and any change that r²SCAN found in a larger supercell is added in each. Unless it's noted otherwise, the r²SCAN and rev-vdW-DF2 values are VASP's, shifted by our DFT code's difference from it on single points in r²SCAN. The HSE06 value comes from the same code and supercells as its levels, with no dispersion forces. The rev-vdW-DF2 value comes from single points in VASP on r²SCAN's structures and spins, at each charge within 0.5 eV of the lowest in r²SCAN. HSE06's and rev-vdW-DF2's formation energies haven't been checked against measurements. The charge in mid-gap is +3 in r²SCAN, +3 in HSE06, +1 in rev-vdW-DF2. The shift of VASP's values is 0.30 eV upwards.", "r²SCAN": {"program": "VASP, shifted towards our DFT code", "charge": 3, "energy_eV": 7.22}, "HSE06": {"program": "our DFT code", "charge": 3, "energy_eV": 6.92, "by_charge_with_fermi_level_at_valence_band_top_eV": {"+5": -6.12, "+3": -2.22, "+1": 4.1, "−1": 11.57, "−3": 19.65}}, "rev-vdW-DF2": {"program": "VASP, shifted towards our DFT code", "charge": 1, "energy_eV": 7.12}, "agreement": {"on_the_sign": "they agree", "spread_eV": 0.3, "spread_as_percent_of_the_mean_size": 4}}, "explaining_quantities": {"about": "These are for the first supercell, and the charges that came out stable, except those whose energy is only an estimate. Each functional relaxes from the last one's structure, and stops once it's predicted to gain under 8 meV more (16 in r²SCAN, after its first step), so distances may be a few hundredths of an Å off its own minimum, or still the last one's. One k-point can split bonds that should be equal, by as much as 6% for a soft centre in a narrow gap, and so a splitting of that size doesn't show a real distortion. A guest's move off its site may be false too. Orbitals are Kohn–Sham ones at the supercell's one k-point, which misses the band edges, and count from that functional's own valence-band top with no correction for the cell's charge, so they aren't transition levels. The nearest atoms needn't all be bonded.", "host_band_edges_on_r²SCAN's_structure_with_the_mean_potentials_aligned": {"r²SCAN": {"valence_band_top_eV": 0.0, "conduction_band_bottom_eV": 4.9}, "HSE06": {"valence_band_top_eV": -0.73, "conduction_band_bottom_eV": 5.36}}, "host_static_permittivity_in_r²SCAN_principal_values": [19.2, 22.0, 23.7], "r²SCAN": {"moments_and_shares": "within VASP's atomic spheres", "by_charge": {"+5": {"nearest_atoms_Å": {"O": [1.81, 1.81, 1.82, 1.83, 1.83, 1.84]}, "largest_move_of_a_host_atom_Å": 0.98, "the_cell's_moment_μB": 0, "highest_filled_orbital": {"eV": -0.08, "percent_on_the_guest": 0}, "lowest_empty_orbital": {"eV": 4.26, "percent_on_the_guest": 25}}, "+3": {"nearest_atoms_Å": {"O": [1.73, 1.75, 1.84, 2.29]}, "largest_move_of_a_host_atom_Å": 1.56, "the_cell's_moment_μB": 0, "highest_filled_orbital": {"eV": 0.67, "percent_on_the_guest": 20}, "lowest_empty_orbital": {"eV": 4.63, "percent_on_the_guest": 0}}, "+1": {"nearest_atoms_Å": {"O": [1.84, 1.91, 2.23, 2.31]}, "largest_move_of_a_host_atom_Å": 1.31, "the_cell's_moment_μB": 0, "highest_filled_orbital": {"eV": 1.49, "percent_on_the_guest": 32}, "lowest_empty_orbital": {"eV": 4.49, "percent_on_the_guest": 3}}, "-1": {"nearest_atoms_Å": {"O": [1.87, 2.44], "Hf": [2.49, 2.55]}, "largest_move_of_a_host_atom_Å": 1.14, "the_cell's_moment_μB": 0, "highest_filled_orbital": {"eV": 1.78, "percent_on_the_guest": 31}, "lowest_empty_orbital": {"eV": 4.6, "percent_on_the_guest": 11}}, "-3": {"nearest_atoms_Å": {"Hf": [2.47, 2.51, 2.55, 2.76, 2.83], "O": [2.64, 2.69, 2.72, 2.79, 2.79, 2.93, 2.99]}, "largest_move_of_a_host_atom_Å": 1.98, "the_cell's_moment_μB": 0, "highest_filled_orbital": {"eV": 2.09, "percent_on_the_guest": 32}, "lowest_empty_orbital": {"eV": 4.81, "percent_on_the_guest": 1}}}}, "HSE06": {"moments_and_shares": "Hirshfeld's and Voronoi's, in our DFT code", "by_charge": {"+5": {"nearest_atoms_Å": {"O": [1.79, 1.79, 1.81, 1.81, 1.81, 1.82]}, "largest_move_of_a_host_atom_Å": 1.0, "the_cell's_moment_μB": 0, "highest_filled_orbital": {"eV": -0.07, "percent_on_the_guest": 0}, "lowest_empty_orbital": {"eV": 5.64, "percent_on_the_guest": 14}}, "+3": {"nearest_atoms_Å": {"O": [1.73, 1.74, 1.82, 2.3]}, "largest_move_of_a_host_atom_Å": 1.55, "the_cell's_moment_μB": 0, "highest_filled_orbital": {"eV": 0.88, "percent_on_the_guest": 23}, "lowest_empty_orbital": {"eV": 5.79, "percent_on_the_guest": 0}}, "+1": {"nearest_atoms_Å": {"O": [1.82, 1.88, 2.24, 2.33]}, "largest_move_of_a_host_atom_Å": 1.28, "the_cell's_moment_μB": 0, "highest_filled_orbital": {"eV": 1.83, "percent_on_the_guest": 38}, "lowest_empty_orbital": {"eV": 5.65, "percent_on_the_guest": 5}}, "-1": {"nearest_atoms_Å": {"O": [1.86, 2.42], "Hf": [2.46, 2.56]}, "largest_move_of_a_host_atom_Å": 1.13, "the_cell's_moment_μB": 0, "highest_filled_orbital": {"eV": 2.14, "percent_on_the_guest": 37}, "lowest_empty_orbital": {"eV": 5.77, "percent_on_the_guest": 15}}, "-3": {"nearest_atoms_Å": {"Hf": [2.46, 2.52, 2.56, 2.75, 2.82], "O": [2.65, 2.69, 2.72, 2.78, 2.79, 2.92, 2.98]}, "largest_move_of_a_host_atom_Å": 1.99, "the_cell's_moment_μB": 0, "highest_filled_orbital": {"eV": 2.47, "percent_on_the_guest": 40}, "lowest_empty_orbital": {"eV": 5.97, "percent_on_the_guest": 3}}}}, "DD-RSH-CAM": {"moments_and_shares": "Hirshfeld's and Voronoi's, in our DFT code", "by_charge": {"+5": {"nearest_atoms_Å": {"O": [1.78, 1.79, 1.8, 1.8, 1.81, 1.81]}, "largest_move_of_a_host_atom_Å": 0.99, "the_cell's_moment_μB": 0, "highest_filled_orbital": {"eV": -0.09, "percent_on_the_guest": 0}, "lowest_empty_orbital": {"eV": 6.77, "percent_on_the_guest": 10}}, "+3": {"nearest_atoms_Å": {"O": [1.71, 1.73, 1.8, 2.32]}, "largest_move_of_a_host_atom_Å": 1.53, "the_cell's_moment_μB": 0, "highest_filled_orbital": {"eV": 0.99, "percent_on_the_guest": 25}, "lowest_empty_orbital": {"eV": 6.83, "percent_on_the_guest": 0}}, "+1": {"nearest_atoms_Å": {"O": [1.8, 1.86, 2.25, 2.35]}, "largest_move_of_a_host_atom_Å": 1.27, "the_cell's_moment_μB": 0, "highest_filled_orbital": {"eV": 2.14, "percent_on_the_guest": 40}, "lowest_empty_orbital": {"eV": 6.66, "percent_on_the_guest": 5}}, "-1": {"nearest_atoms_Å": {"O": [1.84, 2.44], "Hf": [2.46, 2.55]}, "largest_move_of_a_host_atom_Å": 1.11, "the_cell's_moment_μB": 0, "highest_filled_orbital": {"eV": 2.41, "percent_on_the_guest": 39}, "lowest_empty_orbital": {"eV": 6.79, "percent_on_the_guest": 14}}, "-3": {"nearest_atoms_Å": {"Hf": [2.46, 2.52, 2.56, 2.77, 2.83], "O": [2.66, 2.68, 2.71, 2.78, 2.8, 2.93, 3.0]}, "largest_move_of_a_host_atom_Å": 1.99, "the_cell's_moment_μB": 0, "highest_filled_orbital": {"eV": 2.77, "percent_on_the_guest": 42}, "lowest_empty_orbital": {"eV": 6.97, "percent_on_the_guest": 3}}}}}, "structure": {"host": {"relaxed_in": "r²SCAN", "relaxed_by": "our DFT code", "cell": {"a": 5.246, "b": 5.03, "c": 5.059}, "sites": [["Hf", "4a", 0.0325, 0.2329, 0], ["O", "4a", 0.1329, 0.4299, 0.3604], ["O", "4a", 0.2322, 0.9611, 0.75]], "starting_structure": "a calculated one from the Materials Project"}, "defect_in_r²SCAN": {"supercell_vectors_Å": [[10.492, 0.0, 0.0], [5.246, -10.06, 0.0], [5.246, 0.0, -10.118]], "the_16_nearest_atoms_from_the_guest_by_charge_Å": {"+5": [["O", 1.19, 1.14, -0.74], ["O", 0.17, -1.16, -1.39], ["O", -1.28, -0.98, 0.84], ["O", 1.15, -1.11, 0.88], ["O", -1.35, 0.87, -0.9], ["O", -0.08, 1.27, 1.33], ["Hf", 2.79, -0.12, 0.05], ["Hf", -0.76, 2.76, -0.15], ["Hf", -0.7, -2.77, -0.18], ["Hf", -1.03, 0.09, 2.78], ["Hf", -1.1, -0.23, -2.85], ["O", -2.3, -1.53, -1.44], ["Hf", -3.24, -0.17, -0.12], ["O", -2.68, 0.89, 1.7], ["O", 2.69, 0.94, 1.81], ["O", 3.07, -1.55, -1.4]], "+3": [["O", 1.05, 0.79, 1.12], ["O", 1.05, -1.15, -0.81], ["O", 0.32, 1.3, -1.27], ["O", -0.35, -1.17, 1.94], ["O", -1.72, 1.29, 1.1], ["Hf", -2.45, -0.41, 0.24], ["O", -1.81, -2.05, -0.7], ["Hf", 1.42, -0.1, -2.66], ["Hf", 2.0, 2.3, -0.01], ["O", -2.6, 0.89, -1.33], ["Hf", 1.45, -0.43, 2.82], ["O", 2.83, 0.81, -1.32], ["O", 2.27, -1.84, 1.69], ["O", -0.43, -1.08, -3.18], ["Hf", 1.79, -2.91, -0.04], ["Hf", -1.31, 2.2, -2.55]], "+1": [["O", -0.64, 1.31, -1.12], ["O", -0.03, -1.36, -1.34], ["O", 0.02, -1.69, 1.46], ["O", 0.85, 1.0, 1.9], ["Hf", 2.47, 0.48, 0.24], ["Hf", -0.99, -0.01, 2.5], ["Hf", -1.46, -2.32, 0.03], ["O", -2.49, -0.85, -1.28], ["Hf", -1.13, 0.05, -2.71], ["O", 2.05, 2.1, -0.73], ["O", -1.89, 1.71, 1.75], ["O", -2.65, -0.99, 1.29], ["Hf", -1.44, 2.84, -0.02], ["O", 2.88, -0.93, -1.23], ["O", 2.8, -1.06, 1.42], ["O", 0.7, 1.07, -3.32]], "-1": [["O", -0.24, 1.32, -1.3], ["O", 0.57, -1.85, 1.48], ["Hf", 2.39, -0.13, 0.66], ["Hf", -0.64, -0.51, -2.41], ["Hf", -1.03, 2.35, 0.34], ["O", 0.29, -2.3, -1.36], ["O", 1.3, 0.5, 2.39], ["O", -2.2, -1.37, -1.11], ["Hf", -0.56, -0.42, 2.77], ["Hf", -0.94, -2.73, 0.18], ["O", -2.16, -1.42, 1.49], ["O", 2.58, 1.43, -0.5], ["O", -1.46, 1.35, 2.26], ["O", -2.75, 1.28, -0.4], ["O", 1.13, 0.5, -3.13], ["O", 0.47, 3.2, 1.52]], "-3": [["Hf", 2.41, -0.15, 0.53], ["Hf", -0.94, 2.32, 0.2], ["Hf", -0.62, -0.44, -2.44], ["O", -1.0, 1.66, -1.8], ["O", 0.36, -2.27, -1.4], ["O", 1.39, 0.45, 2.29], ["Hf", -0.41, -0.51, 2.68], ["O", 0.58, -2.17, 1.65], ["O", -2.16, -1.35, -1.15], ["Hf", -0.83, -2.7, 0.18], ["O", -1.33, 1.29, 2.26], ["O", -2.13, -1.5, 1.48], ["O", 2.71, 1.39, -0.64], ["O", -2.83, 1.35, -0.19], ["O", 1.15, 0.56, -3.13], ["O", 0.55, 3.19, 1.43]]}}}, "notes": {"on all the methods": ["Charges from +5 to −3 were calculated, in a supercell of 96 atoms whose images lie 10.5 Å apart. There, at one mean-value k-point, away from Γ, VASP relaxed 178 defect structures with PBEsol, and then, with r²SCAN, the best at each charge that the defect held. A relaxation stops, often at its first step in the second functional, once it is predicted to gain under 4 meV more in the first or 8 meV in the second (16 after its first step), and that gain is counted. One that runs out of steps may have up to 50 meV left. The size correction (after Kumagai and Oba) uses a static permittivity of 19 to 24 by axis. Of the structures in PBEsol, 96 began from random places, at charges of +5, +3, +2, +1, 0, −1, −2 and −3, and one of these came to no usable end. Where PBEsol left other forms near the best there, the lowest few were relaxed in r²SCAN too. Last, 19 in PBEsol began from the best structure of a nearby charge. That stage, with its finds carried to nearby charges, lowered the first supercell's own state by 0.54 eV at +4 and 0.86 eV at +3. Since the first supercell's size can decide between close structures, one more of them, at a charge of +5, was relaxed in r²SCAN in a larger one too. No clearly lower state came of that.", "Only its likeliest places and some random ones were calculated, so a lower one may have been missed.", "A guest that takes a host atom's site, and leaves that atom between the others, can count as this defect too, but the search often misses such forms. The values aren't compared with those of the two as separate defects, which may cost less.", "At a charge of −3 it has pushed one O so far that it may have taken that atom's site, and left that atom as the interstitial. The two may then cost less apart.", "At a charge of +3 the larger supercell changed the energy by far more than is usual, so the two cells may have relaxed to different structures, and the energies and levels there are less sure.", "Only the nearest neighbours are listed, so longer bonds may be left out.", "Every value leaves out spin–orbit coupling, which in r²SCAN narrows the host's gap by 0.05 eV (1%).", "The host was relaxed with its symmetry kept. On a coarser k-mesh that both codes took, VASP's gap with the supercell's PAW files differs from our DFT code's in HSE06 by −0.092 eV (−1.5%), and in DD-RSH-CAM by −0.169 eV (−2.4%). The conduction-band bottom is set by our DFT code's gap, so depths below it from VASP's cells would change by as much against VASP's own.", "DD-RSH-CAM's share of exact exchange comes from the electronic permittivity in r²SCAN, and wasn't made self-consistent. Fitted to the screening in the random-phase approximation on r²SCAN's bands, its inverse range is 1.53 Å⁻¹.", "The search can still miss a lower structure. In 91 settled defects of a random sample, twelve further random starting structures at each charge that they held lowered the least energy at some Fermi level by over 0.1 eV in 11, in r²SCAN's first supercell. The median of those falls was 0.4 eV (17% of the gap), and the largest 1.9 eV. Counting unstable charges too, 27 of 424 states fell by over 0.1 eV. This record's values include no such further random structures.", "To scale any error here, 0.1 eV is 1.6% of this crystal's gap in HSE06. The tests and other runs of ours that the methods' notes cite mostly used earlier builds of the programs."], "on r²SCAN": ["Aligned by the mean electrostatic potential, HSE06's valence-band top lies 0.73 eV below r²SCAN's, and its conduction-band bottom 0.46 eV above r²SCAN's, whose gap is 4.90 eV with the supercell's settings. Unless it is said below, a deep level stays put while those edges move, so its depth changes by that edge's shift.", "With r²SCAN, VASP also relaxed the states that are stable or nearly so in a larger supercell, of 192 atoms whose images lie 14.3 Å apart, and corrected them likewise. That changed their energies by +1.06 eV at +5, +0.96 eV at +4, +0.82 eV at +3, +0.14 eV at +2, 0.00 eV at +1, −0.07 eV at 0, −0.19 eV at −1, −0.25 eV at −2 and −0.31 eV at −3. The results include those changes, while the structures and the relaxation that follows a capture are the first cell's. Any other charge takes the change of the nearest one that was repeated. Counting from the valence-band top, the first cell alone gave (+5/+3) at 1.88 eV; (+3/+1) at 3.50 eV; (+1/−1) at 3.72 eV; (−1/−3) at 3.98 eV. A still larger cell might move (+5/+3), (+3/+1) and the formation energy by up to as much again, either way.", "The level (+5/+3) takes more than one electron at once (negative U), and there the charge +4 lies 0.62 eV higher. The level (+3/+1) takes more than one electron at once (negative U), and there the charge +2 lies 0.61 eV higher. The level (+1/−1) takes more than one electron at once (negative U), and there the charge 0 lies 0.34 eV higher. The level (−1/−3) takes more than one electron at once (negative U), and there the charge −2 lies 0.36 eV higher.", "At a charge of −3, it has 5 Hf at 2.47 to 2.83 Å and 7 O at 2.64 to 2.99 Å, and one O atom has moved 2.0 Å away from it. At a charge of −1, it has 1 O at 1.87 Å, and one O atom has moved 1.1 Å away from it. At a charge of +1, it has 3 O at 1.84 to 2.23 Å, and one Hf atom has moved 1.3 Å away from it. At a charge of +3, it has 3 O at 1.73 to 1.84 Å, and one Hf atom has moved 1.6 Å away from it. At a charge of +5, it has 6 O at 1.81 to 1.84 Å, and 3 O atoms have moved 0.8 to 1.0 Å off their sites.", "At a charge of −1 the defect can capture a hole from the valence-band top, which frees 3.28 eV. The atoms then rearrange, by 23.4 amu^½ Å in mass-weighted distance, and give 1.35 eV to phonons, so the emission peaks at 1.93 eV. Of that relaxation, 0.30 eV is the correction for the cell's size, mostly for the ions' polarisation beyond it. The motion and its forces are only those within the cell. An atom moves by 1.5 Å or more, even to the nearest copy of the final structure. Any error in HSE06's gap passes into these energies. So this capture's relaxation probably includes a step from one well to another, which one pair of parabolas doesn't describe, and no phonon energy, Huang–Rhys factor, barrier or width is given. This capture is at the level (0/−1), 3.28 eV above the valence-band top and 2.80 eV below the conduction-band bottom. That isn't among the levels above, since the state at a charge of 0 misses being stable by 0.34 eV where it comes nearest. In that state, with one unpaired electron and 38% of the atoms' spin on one As, it has 2 O at 2.01 to 2.05 Å and 2 Hf at 2.41 to 2.45 Å, and one O atom has moved 1.0 Å away from it. The hole is taken from its band's edge, though by this method it first traps itself in this crystal, by 0.57 eV, which would lower the zero-phonon line by as much. In our tests of an earlier version of this method in GaN, emission peaks were 0.15 to 0.9 eV too low, or 4 to 26% of its gap.", "At a charge of +5 the correction for the cell's size is 2.5 eV. It takes the charge as a point, and hasn't been tested here at so high a charge, so what rests on that state is less sure than usual.", "With the Fermi level less than 1.08 eV above the valence-band top its energy is below zero, so it would form until it had pushed the Fermi level back.", "The size correction reaches 2.5 eV in the first supercell, so the energy at a charge of +5 and +4 is less sure. HSE06 often makes so wide a gap too narrow, by a few tenths of an eV or, in the widest, by over 2 eV, so levels may lie further from one edge or both than is given, and one just inside the true gap may be missed. The edges' error also passes into the formation energies of charged states, and of those with a shallow or localised carrier.", "The chemical potentials rest on energies at 0 K in r²SCAN, by our DFT code, of the elements, the host and any competing phases, each relaxed within its symmetry and searched for lower magnetic states in small cells. Those phases were picked from lists of known and predicted crystals by earlier calculations and learned potentials' estimates, so one may have been missed. Unmeasured cells that seem to be only the host with a little of the guest weren't counted."], "on HSE06": ["Our DFT code then relaxed the perfect cell and nine of the defect's structures in HSE06, on the same lattice. The perfect cell's atoms moved by up to 0.01 Å, which gained 0.01 eV, and the defect's structures were given the same moves beforehand. The valence-band top and the gap of 6.09 eV are HSE06's by our DFT code for the crystal's own cell, whose atoms were relaxed likewise, but on a k-mesh and with its symmetry kept. That widened the gap by 0.01 eV.", "At each structure's end our DFT code searched for a lower electronic state, with the net spin free. The atoms were held in that search, so it can miss a state that is lower only once they have moved. For the states that count it found none more than 0.03 eV lower.", "With r²SCAN, VASP also relaxed the states that are stable or nearly so in a larger supercell, of 192 atoms whose images lie 14.3 Å apart, and corrected them likewise. That changed their energies by +1.06 eV at +5, +0.96 eV at +4, +0.82 eV at +3, +0.14 eV at +2, 0.00 eV at +1, −0.07 eV at 0, −0.19 eV at −1, −0.25 eV at −2 and −0.31 eV at −3. HSE06 wasn't run in that cell, and its energies at those charges are given the same changes. A still larger cell might move a level by up to as much again, either way. Any other charge takes the change of the nearest one that was repeated.", "As the Fermi level rises through the gap, the defect's charge goes from +5 to +3, then +1, then −1, then −3. (+5/+3) lies 1.95 eV above the valence-band top and 4.14 eV below the conduction-band bottom. It takes more than one electron at once (negative U), and there the charge +4 lies 0.78 eV higher. (+3/+1) lies 3.16 eV above the valence-band top and 2.93 eV below the conduction-band bottom. It takes more than one electron at once (negative U), and there the charge +2 lies 0.66 eV higher. (+1/−1) lies 3.73 eV above the valence-band top and 2.36 eV below the conduction-band bottom. It takes more than one electron at once (negative U), and there the charge 0 lies 0.43 eV higher. (−1/−3) lies 4.04 eV above the valence-band top and 2.05 eV below the conduction-band bottom. It takes more than one electron at once (negative U), and there the charge −2 lies 0.42 eV higher.", "Counting from the valence-band top, the study from r²SCAN's energies, in HSE06's gap of 6.08 eV on r²SCAN's structure, has (+5/+3) at 1.76 eV; (+3/+1) at 3.10 eV; (+1/−1) at 3.62 eV; (−1/−3) at 3.92 eV.", "At a charge of −3, it has 5 Hf at 2.46 to 2.82 Å and 7 O at 2.65 to 2.98 Å, and one O atom has moved 2.0 Å away from it. At a charge of −1, it has 1 O at 1.86 Å, and one O atom has moved 1.1 Å away from it. At a charge of +1, it has 2 O at 1.82 to 1.88 Å, and one Hf atom has moved 1.3 Å away from it. At a charge of +3, it has 3 O at 1.73 to 1.82 Å, and one Hf atom has moved 1.6 Å away from it. At a charge of +5, it has 6 O at 1.79 to 1.82 Å, and 2 O atoms have moved 0.8 to 1.0 Å towards it.", "The defect's own relaxation in HSE06 gained 0.04 eV at +5, 0.04 eV at +4, 0.03 eV at +3, 0.03 eV at +2, 0.04 eV at +1, 0.03 eV at 0, 0.02 eV at −1, 0.02 eV at −2 and 0.02 eV at −3.", "The following capture's numbers are only for information, and aren't settled, since one of its two states isn't counted as stable. At a charge of −1 the defect can capture a hole from the valence-band top, which frees 3.30 eV. The atoms then rearrange, by 23.0 amu^½ Å in mass-weighted distance, and give 1.44 eV to phonons, so the emission peaks at 1.87 eV. Of that relaxation, 0.31 eV is the correction for the cell's size, mostly for the ions' polarisation beyond it. The motion and its forces are only those within the cell. An atom moves by 1.5 Å or more, even to the nearest copy of the final structure. Any error in HSE06's gap passes into these energies. So this capture's relaxation probably includes a step from one well to another, which one pair of parabolas doesn't describe, and no phonon energy, Huang–Rhys factor, barrier or width is given. This capture is at the level (0/−1), 3.30 eV above the valence-band top and 2.79 eV below the conduction-band bottom. That isn't among the levels above, since the state at a charge of 0 misses being stable by 0.43 eV where it comes nearest. In that state, with one unpaired electron and 42% of the atoms' spin on one As, it has 2 O at 1.98 to 2.05 Å and 1 Hf at 2.39 Å, and one O atom has moved 1.0 Å away from it.", "At a charge of +5 the correction for the cell's size is 1.4 eV. It takes the charge as a point, and hasn't been tested here at so high a charge, so what rests on that state is less sure than usual.", "HSE06 often makes so wide a gap too narrow, by a few tenths of an eV or, in the widest, by over 2 eV, so levels may lie further from one edge or both than is given, and one just inside the true gap may be missed."], "on DD-RSH-CAM": ["Our DFT code then relaxed the perfect cell and nine of the defect's structures in DD-RSH-CAM, on the same lattice. The perfect cell's atoms moved by up to 0.01 Å, which gained 0.03 eV, and the defect's structures were given the same moves beforehand. The valence-band top and the gap of 7.12 eV are DD-RSH-CAM's by our DFT code for the crystal's own cell, whose atoms were relaxed likewise, but on a k-mesh and with its symmetry kept. That widened the gap by 0.03 eV. DD-RSH-CAM's share of exact exchange falls from 100% at short range to 21% at long range, which is the inverse of the crystal's electronic permittivity, and is half way between at 0.3 Å. Where a band edge is made of d levels whose shell isn't full, DD-RSH-CAM's gap can be far too wide: by 1 to 3 eV in the monoxides from MnO to NiO (Liu et al., 2020, J. Phys.: Condens. Matter 32, 015502). In our tests it is 0.7 eV too wide in TiO₂, whose shell is empty, and in LiCoO₂, whose cobalt has no moment, it is 6.5 eV where HSE06 gives 4.2.", "At each structure's end our DFT code searched for a lower electronic state, with the net spin free. The atoms were held in that search, so it can miss a state that is lower only once they have moved. For the states that count it found none more than 0.03 eV lower.", "With r²SCAN, VASP also relaxed the states that are stable or nearly so in a larger supercell, of 192 atoms whose images lie 14.3 Å apart, and corrected them likewise. That changed their energies by +1.06 eV at +5, +0.96 eV at +4, +0.82 eV at +3, +0.14 eV at +2, 0.00 eV at +1, −0.07 eV at 0, −0.19 eV at −1, −0.25 eV at −2 and −0.31 eV at −3. DD-RSH-CAM wasn't run in that cell, and its energies at those charges are given the same changes. A still larger cell might move a level by up to as much again, either way. Any other charge takes the change of the nearest one that was repeated.", "As the Fermi level rises through the gap, the defect's charge goes from +5 to +3, then +1, then −1, then −3. (+5/+3) lies 2.73 eV above the valence-band top and 4.39 eV below the conduction-band bottom. It takes more than one electron at once (negative U), and there the charge +4 lies 0.88 eV higher. (+3/+1) lies 3.96 eV above the valence-band top and 3.16 eV below the conduction-band bottom. It takes more than one electron at once (negative U), and there the charge +2 lies 0.76 eV higher. (+1/−1) lies 4.42 eV above the valence-band top and 2.70 eV below the conduction-band bottom. It takes more than one electron at once (negative U), and there the charge 0 lies 0.58 eV higher. (−1/−3) lies 4.73 eV above the valence-band top and 2.39 eV below the conduction-band bottom. It takes more than one electron at once (negative U), and there the charge −2 lies 0.45 eV higher.", "Counting from the valence-band top, the study from r²SCAN's energies, in HSE06's gap of 6.1 eV, has (+5/+3) at 1.76 eV; (+3/+1) at 3.10 eV; (+1/−1) at 3.62 eV; (−1/−3) at 3.92 eV. That puts (+5/+3) 4.33 eV, (+3/+1) 2.99 eV, (+1/−1) 2.47 eV and (−1/−3) 2.16 eV below HSE06's conduction-band bottom.", "At a charge of −3, it has 5 Hf at 2.46 to 2.83 Å and 6 O at 2.66 to 2.93 Å, and one O atom has moved 2.0 Å away from it. At a charge of −1, it has 1 O at 1.84 Å, and one O atom has moved 1.1 Å away from it. At a charge of +1, it has 2 O at 1.80 to 1.86 Å, and one Hf atom has moved 1.3 Å away from it. At a charge of +3, it has 3 O at 1.71 to 1.80 Å, and one Hf atom has moved 1.5 Å away from it. At a charge of +5, it has 6 O at 1.78 to 1.81 Å, and 2 O atoms have moved 0.7 to 1.0 Å towards it.", "The defect's own relaxation in DD-RSH-CAM gained 0.10 eV at +5, 0.08 eV at +4, 0.06 eV at +3, 0.04 eV at +2, 0.05 eV at +1, 0.03 eV at 0, 0.03 eV at −1, 0.02 eV at −2 and 0.02 eV at −3.", "The following capture's numbers are only for information, and aren't settled, since one of its two states isn't counted as stable. At a charge of −3 the defect can capture a hole from the valence-band top, which frees 4.28 eV. The atoms then move, by 3.1 amu^½ Å in mass-weighted distance, and give 1.11 eV to phonons, so the emission peaks at 3.17 eV. Of that relaxation, 0.33 eV is the correction for the cell's size, mostly for the ions' polarisation beyond it. The motion and its forces are only those within the cell. By the forces that set off that motion, the phonons' mean energy is 54 meV, and so the Huang–Rhys factor is 21. That makes the band 0.57 eV wide at half its height in the cold, and 0.65 eV at 300 K. The two states' parabolas cross 2.3 eV up, which is the classical barrier to capture without light. Any error in DD-RSH-CAM's gap passes into these energies. This capture is at the level (−2/−3), 4.28 eV above the valence-band top and 2.84 eV below the conduction-band bottom. That isn't among the levels above, since the state at a charge of −2 misses being stable by 0.45 eV where it comes nearest. In that state, with one unpaired electron and 39% of the atoms' spin on one As, it has 5 O at 2.36 to 2.79 Å and 4 Hf at 2.52 to 2.87 Å, and one O atom has moved 1.8 Å away from it.", "At a charge of +5 the correction for the cell's size is 1.4 eV. It takes the charge as a point, and hasn't been tested here at so high a charge, so what rests on that state is less sure than usual."]}, "run_times": ["HSE06 single point, with a search for lower states, in our DFT code, 2 runs (96 to 97 atoms): 877 to 974 s each on 8 vCPUs (AMD EPYC).", "HSE06 relaxation, with a search for lower states, in our DFT code, 10 runs (96 to 97 atoms): 593 to 2,279 s each on 8 vCPUs (AMD EPYC).", "HSE06 band edges of the host in our DFT code (12 atoms): 23 s on 16 vCPUs (AMD EPYC).", "HSE06 relaxation of the host's own cell in our DFT code (12 atoms): 108 s on 8 vCPUs (Intel Xeon).", "HSE06 band edges of the host in our DFT code (12 atoms): 85 s on 8 vCPUs (Intel Xeon).", "DD-RSH-CAM single point, with a search for lower states, in our DFT code, 2 runs (96 to 97 atoms): 1,168 to 3,937 s each on 8 vCPUs (AMD EPYC, Intel Xeon).", "DD-RSH-CAM relaxation, with a search for lower states, in our DFT code, 10 runs (96 to 97 atoms): 1,048 to 5,195 s each on 8 vCPUs (AMD EPYC, Intel Xeon).", "DD-RSH-CAM band edges of the host in our DFT code (12 atoms): 36 s on 16 vCPUs (AMD EPYC).", "DD-RSH-CAM relaxation of the host's own cell in our DFT code (12 atoms): 129 s on 8 vCPUs (AMD EPYC).", "DD-RSH-CAM band edges of the host in our DFT code (12 atoms): 186 s on 8 vCPUs (Intel Xeon).", "HSE06 single point of a reference in our DFT code (2 atoms): 57 s on 8 vCPUs (AMD EPYC).", "r²SCAN single point, with a search for lower states, in our DFT code, 6 runs (96 to 97 atoms): 76 to 293 s each on 8 vCPUs (AMD EPYC, Intel Xeon).", "r²SCAN single point of a reference in our DFT code (2 atoms): 6 s on 8 vCPUs (AMD EPYC).", "G₀W₀ of the host in our DFT code (12 atoms): 14 s on 16 vCPUs (AMD EPYC).", "G₀W₀ of a doped supercell in our DFT code, 5 runs (97 atoms): 93 to 144 s each on 16 vCPUs (Intel Xeon)."]}